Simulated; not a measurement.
{"formula": "VNi6Pt", "space_group": "P-6m2", "property": "magnetic ground state among collinear orders", "method": {"name": "r²SCAN", "program": "dft", "known_error": "On metals of V to Ni other than oxides and halides in our tests, it told rightly whether a magnet has a net moment or is an antiferromagnet in 82 of 96, made strong magnets' net moments 14% too large on average, and gave moments to 13 of 22 that have no magnetic order. Its competing phases and elements may have used any of our builds. Put on one zero, their energies agreed within 0.13 meV per atom in nine of ten, but about one magnetic run in fifty ended in another state."}, "notes": ["The moments are spins alone, and a site's is that within a sphere whose radius is about 0.4 of its atom's shortest bond.", "A label such as Ni1 counts that element's sites, in the structure's order.", "The values with spin–orbit coupling rest on a further run, with no atom moved and the spins started along c. All the others leave it out.", "Moments that are too large can reverse the polarisation's sign, as they do in iron.", "In our tests r²SCAN made most magnetic metals' net moments too large, a few by over half. A weak moment can be several times too large, and even a large one may not be real."], "caution": "Some of these results are doubtful; see the notes after them.", "structure": {"cell": {"a": 5.053, "c": 4.107}, "sites": [["V", "1a", 0, 0, 0], ["Ni", "3j", 0.5036, 0.4964, 0], ["Ni", "3k", 0.8329, 0.1671, 0.5], ["Pt", "1d", "1/3", "2/3", 0.5]], "relaxed_in": "r²SCAN", "starting_structure": "a calculated one from the Alexandria database"}, "values": {"magnetic_order": "ferrimagnetic", "kind_of_order_is_decided_in_this_method": true, "net_moment_μB_per_formula_unit": 0.7, "magnetisation_T": 0.089, "site_moments_μB": {"V": -1.0, "Ni1": 0.32, "Ni2": 0.29, "Pt": 0.19}, "spin_polarisation_at_fermi_level_percent": -58, "with_spin_orbit": {"sizes_of_spin_moments_μB": {"V": 0.94, "Ni": 0.3, "Pt": 0.19}, "net_spin_moment_μB_per_formula_unit": 0.76}, "without_it_on_the_same_k_points": {"sizes_of_spin_moments_μB": {"V": 1.04, "Ni": 0.36, "Pt": 0.23}, "net_spin_moment_μB_per_formula_unit": 1.01}, "list_of_orders": [{"order": "parallel spins on V with Ni1 and Ni2 opposed", "energy_meV_per_magnetic_atom": 0}, {"order": "spins opposed in all of the V–V pairs at 4.11 Å (0.5 μB on V and no moment on Ni)", "energy_meV_per_magnetic_atom": 13.5}, {"order": "spins opposed in all of the Ni2–V pairs at 2.52 Å and half of the V–V pairs at 4.11 Å (0.3 μB on V and 0.2 μB on only 1/3 of the Ni)", "energy_meV_per_magnetic_atom": 13.8}]}, "ground_state": {"method": "r²SCAN", "program": "dft", "energy_above_hull_meV_per_atom": 112}, "notes_on_the_results": {"notes": ["By their coarse meshes of k-points, the list's energies can be several meV off.", "The polarisation is averaged over about 0.1 eV, and is negative since it favours the minority spin.", "This is the lowest state found from six collinear starts. The list's distances and energies, per V, are from rougher runs with fewer k-points, on the structure relaxed from parallel spins. With the two compared states relaxed and with the full k-points, the best other state whose large spins aren't parallel lies 16.5 meV per V higher. The list leaves out the state without moments, which lies at +14.2."]}}